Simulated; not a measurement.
{"material": "amorphous Ta₀.₆Mg₀.₄O₁.₉ on GaN", "family": "amorphous insulators on GaN and silicon carbide", "design": {"channel": "GaN", "host": "Ta", "guest": "Mg", "share": 0.4, "nitrogen": 0}, "what": "one periodic stack of amorphous Ta₀.₆Mg₀.₄O₁.₉ and GaN(0001), with two interfaces", "formula": "Ga120Mg16Ta24H18N120O85", "method": "Quenched from the melt with the learned potential PET-MAD, and partly relaxed in r²SCAN with the channel's inner planes held. The barriers use this stack's line-up, HSE06 edges for the channel, and dielectric-dependent PBE0 edges for the vibrating glass. The channel is two mirrored halves, whose backs are capped with hydrogen and face each other across a gap.", "check_against_measurements": {"summary": "Barriers for holes were compared with 18 photoemission values from three groups, mostly of simple oxides on GaN. A change of insulator within one group's values was 0.63 eV off, against 1.03 eV for predicting no change, but among the metal oxides alone it was hardly better than predicting no change. Barriers for electrons failed the same check (1.6 eV off, no better than no change), and oxynitrides, the interface's own dipole and the other properties are unchecked.", "properties": {"barrier for holes": {"bar": "missed, with an error in a change of 0.63 eV, where 0.5 was allowed and predicting no change gives 1.03", "least_change_taken_as_resolved": "0.65 eV"}}, "failed": {"barrier for electrons": "an error in a change of 1.63 eV, against a bar of 0.50 and 1.60 for predicting no change"}}, "known_limit": "Against 12 measured cases on GaN and SiC, ten of this method's conduction edges were within about 0.8 eV, as often high as low. MgO's was about 3 eV too low, and that of an oxide of Al and Ti 1.5 eV too high. So a change in the barrier for electrons between insulators was no better than predicting none.", "caveats": ["By our own rule, a cell is partly crystallised if its cations' strongest Bragg peak is over half a perfect crystal's. Glassy ones have 0.15 to 0.4 of it, and some lie between.", "The hybrid's gaps of these glasses can miss those of real films by about 2 eV either way. Silica's is 9.9 eV against a measured 8.9 (Afanas'ev and Stesmans, 2000), and MgO's barriers on GaN are 2.3 eV for holes and 0.1 for electrons, against a measured 1.2 and 2.8 (Supardan and colleagues, 2019)."], "against_photoemission": "This very pair wasn't compared. In the check's Ta₂O₅ on GaN, the insulator's conduction edge over the channel's valence edge is 0.78 eV above one group's measured value, and the barrier for holes is 0.44 eV above one group's measured value. This design may miss by another amount.", "quench_ps": 13.8, "partly_crystallised": false, "strongest_bragg_peak_of_the_cations": 0.312, "barriers_ev": {"electrons": 2.012, "holes": 1.109}, "r2scan_gap_at_one_k_point_ev": 2.307, "largest_force_left_ev_angstrom": 0.134, "structure_from_learned_potential": {"lattice_angstrom": [[9.567, 5.524, 0.0], [-9.567, 5.524, 0.0], [0.0, 0.0, 46.643]], "sites_fractional": [["Ga", 0.9901, 0.4929, 0.6004], ["Ga", 0.162, 0.8333, 0.6007], ["Ga", 0.998, 0.005, 0.5991], ["Ga", 0.1693, 0.3362, 0.6008], ["Ga", 0.3318, 0.666, 0.6], ["Ga", 0.3341, 0.1694, 0.5998], ["Ga", 0.4983, 0.5012, 0.6], ["Ga", 0.6606, 0.8321, 0.6046], ["Ga", 0.497, 0.9982, 0.5998], ["Ga", 0.6639, 0.332, 0.6019], ["Ga", 0.8276, 0.6673, 0.601], ["Ga", 0.8283, 0.1629, 0.6031], ["N", 0.1587, 0.6642, 0.5882], ["N", 0.3286, 0.9984, 0.5877], ["N", 0.1667, 0.1676, 0.5869], ["N", 0.3315, 0.4997, 0.5862], ["N", 0.4981, 0.8336, 0.5871], ["N", 0.5012, 0.3353, 0.5869], ["N", 0.6641, 0.6696, 0.5879], ["N", 0.8277, 0.9977, 0.5884], ["N", 0.6657, 0.1662, 0.5875], ["N", 0.8279, 0.5008, 0.5879], ["N", 0.9966, 0.8351, 0.5878], ["N", 0.9972, 0.3291, 0.5884], ["Ga", 0.1658, 0.6663, 0.546], ["Ga", 0.3329, 0.9997, 0.5456], ["Ga", 0.167, 0.1671, 0.5453], ["Ga", 0.3331, 0.4998, 0.5452], ["Ga", 0.5005, 0.8334, 0.5458], ["Ga", 0.501, 0.3341, 0.5455], ["Ga", 0.6663, 0.6678, 0.5461], ["Ga", 0.8313, 0.9994, 0.5463], ["Ga", 0.6672, 0.1669, 0.5459], ["Ga", 0.8322, 0.5, 0.5458], ["Ga", 0.9996, 0.8333, 0.5456], ["Ga", 0.9995, 0.3321, 0.5461], ["N", 0.0, 0.5, 0.5321], ["N", 0.1667, 0.8333, 0.5321], ["N", 0.0, 0.0, 0.5321], ["N", 0.1667, 0.3333, 0.5321], ["N", 0.3333, 0.6667, 0.5321], ["N", 0.3333, 0.1667, 0.5321], ["N", 0.5, 0.5, 0.5321], ["N", 0.6667, 0.8333, 0.5321], ["N", 0.5, 0.0, 0.5321], ["N", 0.6667, 0.3333, 0.5321], ["N", 0.8333, 0.6667, 0.5321], ["N", 0.8333, 0.1667, 0.5321], ["Ga", 0.0, 0.5, 0.4902], ["Ga", 0.1667, 0.8333, 0.4902], ["Ga", 0.0, 0.0, 0.4902], ["Ga", 0.1667, 0.3333, 0.4902], ["Ga", 0.3333, 0.6667, 0.4902], ["Ga", 0.3333, 0.1667, 0.4902], ["Ga", 0.5, 0.5, 0.4902], ["Ga", 0.6667, 0.8333, 0.4902], ["Ga", 0.5, 0.0, 0.4902], ["Ga", 0.6667, 0.3333, 0.4902], ["Ga", 0.8333, 0.6667, 0.4902], ["Ga", 0.8333, 0.1667, 0.4902], ["N", 0.1667, 0.6667, 0.4764], ["N", 0.3333, 1.0, 0.4764], ["N", 0.1667, 0.1667, 0.4764], ["N", 0.3333, 0.5, 0.4764], ["N", 0.5, 0.8333, 0.4764], ["N", 0.5, 0.3333, 0.4764], ["N", 0.6667, 0.6667, 0.4764], ["N", 0.8333, 1.0, 0.4764], ["N", 0.6667, 0.1667, 0.4764], ["N", 0.8333, 0.5, 0.4764], ["N", 0.0, 0.8333, 0.4764], ["N", 1.0, 0.3333, 0.4764], ["Ga", 0.1667, 0.6667, 0.4345], ["Ga", 0.3333, 1.0, 0.4345], ["Ga", 0.1667, 0.1667, 0.4345], ["Ga", 0.3333, 0.5, 0.4345], ["Ga", 0.5, 0.8333, 0.4345], ["Ga", 0.5, 0.3333, 0.4345], ["Ga", 0.6667, 0.6667, 0.4345], ["Ga", 0.8333, 1.0, 0.4345], ["Ga", 0.6667, 0.1667, 0.4345], ["Ga", 0.8333, 0.5, 0.4345], ["Ga", 0.0, 0.8333, 0.4345], ["Ga", 1.0, 0.3333, 0.4345], ["N", 0.0, 0.5, 0.4208], ["N", 0.1667, 0.8333, 0.4208], ["N", 0.0, 0.0, 0.4208], ["N", 0.1667, 0.3333, 0.4208], ["N", 0.3333, 0.6667, 0.4208], ["N", 0.3333, 0.1667, 0.4208], ["N", 0.5, 0.5, 0.4208], ["N", 0.6667, 0.8333, 0.4208], ["N", 0.5, 0.0, 0.4208], ["N", 0.6667, 0.3333, 0.4208], ["N", 0.8333, 0.6667, 0.4208], ["N", 0.8333, 0.1667, 0.4208], ["Ga", 0.0, 0.5, 0.3788], ["Ga", 0.1667, 0.8333, 0.3788], ["Ga", 0.0, 0.0, 0.3788], ["Ga", 0.1667, 0.3333, 0.3788], ["Ga", 0.3333, 0.6667, 0.3788], ["Ga", 0.3333, 0.1667, 0.3788], ["Ga", 0.5, 0.5, 0.3788], ["Ga", 0.6667, 0.8333, 0.3788], ["Ga", 0.5, 0.0, 0.3788], ["Ga", 0.6667, 0.3333, 0.3788], ["Ga", 0.8333, 0.6667, 0.3788], ["Ga", 0.8333, 0.1667, 0.3788], ["N", 0.1667, 0.6667, 0.3651], ["N", 0.3333, 1.0, 0.3651], ["N", 0.1667, 0.1667, 0.3651], ["N", 0.3333, 0.5, 0.3651], ["N", 0.5, 0.8333, 0.3651], ["N", 0.5, 0.3333, 0.3651], ["N", 0.6667, 0.6667, 0.3651], ["N", 0.8333, 1.0, 0.3651], ["N", 0.6667, 0.1667, 0.3651], ["N", 0.8333, 0.5, 0.3651], ["N", 0.0, 0.8333, 0.3651], ["N", 1.0, 0.3333, 0.3651], ["H", 0.3333, 1.0, 0.3432], ["H", 0.1667, 0.1667, 0.3432], ["H", 0.3333, 0.5, 0.3432], ["H", 0.5, 0.8333, 0.3432], ["H", 0.6667, 0.6667, 0.3432], ["H", 0.6667, 0.1667, 0.3432], ["H", 0.8333, 0.5, 0.3432], ["H", 0.0, 0.8333, 0.3432], ["H", 1.0, 0.3333, 0.3432], ["Ga", 0.0017, 0.5048, 0.0038], ["Ga", 0.1731, 0.8383, 0.001], ["Ga", 0.0081, 0.012, 0.9993], ["Ga", 0.1707, 0.3432, 0.0018], ["Ga", 0.3426, 0.675, 0.9983], ["Ga", 0.3392, 0.1786, 0.0002], ["Ga", 0.5089, 0.5075, 0.9998], ["Ga", 0.6726, 0.8383, 0.9997], ["Ga", 0.5082, 0.0042, 0.9984], ["Ga", 0.6694, 0.337, 1.0], ["Ga", 0.8388, 0.6727, 0.9989], ["Ga", 0.8409, 0.1772, 0.0001], ["N", 0.1746, 0.6721, 0.0141], ["N", 0.3406, 0.0084, 0.0118], ["N", 0.1727, 0.1757, 0.0146], ["N", 0.3419, 0.5087, 0.013], ["N", 0.5071, 0.8397, 0.0138], ["N", 0.5055, 0.3399, 0.0144], ["N", 0.6752, 0.6739, 0.0139], ["N", 0.8388, 0.0076, 0.0126], ["N", 0.6706, 0.171, 0.0135], ["N", 0.8327, 0.5055, 0.0142], ["N", 0.0051, 0.8411, 0.0126], ["N", 0.0041, 0.3395, 0.0158], ["Ga", 0.1689, 0.6676, 0.0559], ["Ga", 0.3352, 0.0018, 0.055], ["Ga", 0.1674, 0.1676, 0.0559], ["Ga", 0.3351, 0.5018, 0.0552], ["Ga", 0.501, 0.8342, 0.0553], ["Ga", 0.5008, 0.3344, 0.0557], ["Ga", 0.6679, 0.6675, 0.0555], ["Ga", 0.834, 0.0009, 0.055], ["Ga", 0.667, 0.167, 0.0553], ["Ga", 0.8321, 0.5006, 0.0559], ["Ga", 0.0001, 0.8342, 0.0552], ["Ga", 0.0002, 0.3333, 0.0567], ["N", 0.0, 0.5, 0.0694], ["N", 0.1667, 0.8333, 0.0694], ["N", 0.0, 0.0, 0.0694], ["N", 0.1667, 0.3333, 0.0694], ["N", 0.3333, 0.6667, 0.0694], ["N", 0.3333, 0.1667, 0.0694], ["N", 0.5, 0.5, 0.0694], ["N", 0.6667, 0.8333, 0.0694], ["N", 0.5, 0.0, 0.0694], ["N", 0.6667, 0.3333, 0.0694], ["N", 0.8333, 0.6667, 0.0694], ["N", 0.8333, 0.1667, 0.0694], ["Ga", 0.0, 0.5, 0.1114], ["Ga", 0.1667, 0.8333, 0.1114], ["Ga", 0.0, 0.0, 0.1114], ["Ga", 0.1667, 0.3333, 0.1114], ["Ga", 0.3333, 0.6667, 0.1114], ["Ga", 0.3333, 0.1667, 0.1114], ["Ga", 0.5, 0.5, 0.1114], ["Ga", 0.6667, 0.8333, 0.1114], ["Ga", 0.5, 0.0, 0.1114], ["Ga", 0.6667, 0.3333, 0.1114], ["Ga", 0.8333, 0.6667, 0.1114], ["Ga", 0.8333, 0.1667, 0.1114], ["N", 0.1667, 0.6667, 0.1251], ["N", 0.3333, 1.0, 0.1251], ["N", 0.1667, 0.1667, 0.1251], ["N", 0.3333, 0.5, 0.1251], ["N", 0.5, 0.8333, 0.1251], ["N", 0.5, 0.3333, 0.1251], ["N", 0.6667, 0.6667, 0.1251], ["N", 0.8333, 1.0, 0.1251], ["N", 0.6667, 0.1667, 0.1251], ["N", 0.8333, 0.5, 0.1251], ["N", 0.0, 0.8333, 0.1251], ["N", 1.0, 0.3333, 0.1251], ["Ga", 0.1667, 0.6667, 0.167], ["Ga", 0.3333, 1.0, 0.167], ["Ga", 0.1667, 0.1667, 0.167], ["Ga", 0.3333, 0.5, 0.167], ["Ga", 0.5, 0.8333, 0.167], ["Ga", 0.5, 0.3333, 0.167], ["Ga", 0.6667, 0.6667, 0.167], ["Ga", 0.8333, 1.0, 0.167], ["Ga", 0.6667, 0.1667, 0.167], ["Ga", 0.8333, 0.5, 0.167], ["Ga", 0.0, 0.8333, 0.167], ["Ga", 1.0, 0.3333, 0.167], ["N", 0.0, 0.5, 0.1808], ["N", 0.1667, 0.8333, 0.1808], ["N", 0.0, 0.0, 0.1808], ["N", 0.1667, 0.3333, 0.1808], ["N", 0.3333, 0.6667, 0.1808], ["N", 0.3333, 0.1667, 0.1808], ["N", 0.5, 0.5, 0.1808], ["N", 0.6667, 0.8333, 0.1808], ["N", 0.5, 0.0, 0.1808], ["N", 0.6667, 0.3333, 0.1808], ["N", 0.8333, 0.6667, 0.1808], ["N", 0.8333, 0.1667, 0.1808], ["Ga", 0.0, 0.5, 0.2227], ["Ga", 0.1667, 0.8333, 0.2227], ["Ga", 0.0, 0.0, 0.2227], ["Ga", 0.1667, 0.3333, 0.2227], ["Ga", 0.3333, 0.6667, 0.2227], ["Ga", 0.3333, 0.1667, 0.2227], ["Ga", 0.5, 0.5, 0.2227], ["Ga", 0.6667, 0.8333, 0.2227], ["Ga", 0.5, 0.0, 0.2227], ["Ga", 0.6667, 0.3333, 0.2227], ["Ga", 0.8333, 0.6667, 0.2227], ["Ga", 0.8333, 0.1667, 0.2227], ["N", 0.1667, 0.6667, 0.2365], ["N", 0.3333, 1.0, 0.2365], ["N", 0.1667, 0.1667, 0.2365], ["N", 0.3333, 0.5, 0.2365], ["N", 0.5, 0.8333, 0.2365], ["N", 0.5, 0.3333, 0.2365], ["N", 0.6667, 0.6667, 0.2365], ["N", 0.8333, 1.0, 0.2365], ["N", 0.6667, 0.1667, 0.2365], ["N", 0.8333, 0.5, 0.2365], ["N", 0.0, 0.8333, 0.2365], ["N", 1.0, 0.3333, 0.2365], ["H", 0.3333, 1.0, 0.2583], ["H", 0.1667, 0.1667, 0.2583], ["H", 0.3333, 0.5, 0.2583], ["H", 0.5, 0.8333, 0.2583], ["H", 0.6667, 0.6667, 0.2583], ["H", 0.6667, 0.1667, 0.2583], ["H", 0.8333, 0.5, 0.2583], ["H", 0.0, 0.8333, 0.2583], ["H", 1.0, 0.3333, 0.2583], ["O", 0.1313, 0.817, 0.6421], ["O", 0.8276, 0.1566, 0.6433], ["O", 0.8522, 0.2879, 0.9112], ["O", 0.812, 0.8, 0.9057], ["O", 0.9558, 0.125, 0.7368], ["Ta", 0.7078, 0.9801, 0.8121], ["O", 0.0763, 0.2689, 0.9148], ["Ta", 0.5442, 0.6514, 0.8116], ["O", 0.1079, 0.495, 0.8134], ["O", 0.5043, 0.1938, 0.9122], ["O", 0.5705, 0.9991, 0.7951], ["O", 0.8991, 0.0431, 0.88], ["Mg", 0.1905, 0.6629, 0.885], ["Ta", 0.3552, 0.44, 0.8776], ["O", 0.9712, 0.261, 0.8497], ["O", 0.9703, 0.4775, 0.6405], ["O", 0.2135, 0.2754, 0.8644], ["Mg", 0.2679, 0.4428, 0.7245], ["O", 0.6581, 0.5118, 0.9155], ["O", 0.3159, 0.6572, 0.6381], ["O", 0.5085, 0.375, 0.8689], ["O", 0.8981, 0.9856, 0.8221], ["Ta", 0.842, 0.331, 0.6677], ["O", 0.6702, 0.3123, 0.6411], ["O", 0.1655, 0.6491, 0.6909], ["O", 0.4923, 0.4625, 0.7918], ["O", 0.4707, 0.8328, 0.6912], ["O", 0.8455, 0.4902, 0.8114], ["O", 0.9809, 0.852, 0.7664], ["O", 0.3533, 0.843, 0.9086], ["Ta", 0.1953, 0.5542, 0.7779], ["Ta", 0.0544, 0.1429, 0.8401], ["Mg", 0.3254, 0.0102, 0.9046], ["O", 0.3574, 0.9104, 0.7461], ["Mg", 0.6324, 0.9849, 0.6633], ["O", 0.9766, 0.3074, 0.6862], ["O", 0.8306, 0.4421, 0.6974], ["Mg", 0.5384, 0.0666, 0.7601], ["O", 0.2054, 0.2058, 0.6888], ["O", 0.1661, 0.2024, 0.8088], ["Ta", 0.0067, 0.3693, 0.9382], ["O", 0.9999, 0.5554, 0.8643], ["Mg", 0.4673, 0.6773, 0.6621], ["O", 0.5484, 0.7153, 0.9117], ["Ta", 0.829, 0.173, 0.8768], ["O", 0.6955, 0.0488, 0.8498], ["Mg", 0.6865, 0.3273, 0.7266], ["O", 0.4823, 0.5009, 0.6391], ["O", 0.6358, 0.8324, 0.6431], ["Ta", 0.9169, 0.2431, 0.7575], ["Ta", 0.2087, 0.9282, 0.8353], ["O", 0.48, 0.3094, 0.6864], ["Ta", 0.4917, 0.1543, 0.6636], ["O", 0.1047, 0.0004, 0.8551], ["Ta", 0.3416, 0.1816, 0.7191], ["O", 0.8603, 0.682, 0.9569], ["O", 0.0183, 0.7809, 0.8227], ["Ta", 0.3493, 0.357, 0.6641], ["O", 0.7134, 0.2709, 0.8678], ["O", 0.368, 0.1954, 0.6389], ["O", 0.1848, 0.0721, 0.912], ["O", 0.4932, 0.0147, 0.6394], ["Mg", 0.0034, 0.9307, 0.8936], ["O", 0.1921, 0.0364, 0.7397], ["O", 0.279, 0.5474, 0.8846], ["O", 0.0806, 0.5565, 0.9197], ["Ta", 0.1571, 0.8638, 0.7632], ["Mg", 0.1502, 0.6463, 0.6513], ["O", 0.3654, 0.5024, 0.6876], ["Mg", 0.0281, 0.1855, 0.6646], ["O", 0.9826, 0.5053, 0.9649], ["O", 0.1128, 0.7594, 0.7292], ["O", 0.3643, 0.3655, 0.9168], ["O", 0.1693, 0.3782, 0.7646], ["O", 0.7091, 0.4524, 0.7586], ["Ta", 0.3136, 0.7818, 0.7144], ["O", 0.7186, 0.6346, 0.8118], ["O", 0.857, 0.16, 0.7931], ["Ta", 0.1786, 0.2017, 0.9366], ["O", 0.5343, 0.9987, 0.9588], ["Mg", 0.8756, 0.8198, 0.8022], ["O", 0.3481, 0.3316, 0.7388], ["O", 0.1655, 0.8146, 0.9614], ["O", 0.5658, 0.2762, 0.8168], ["O", 0.2657, 0.985, 0.7978], ["Ta", 0.6667, 0.4526, 0.7959], ["Mg", 0.6763, 0.1669, 0.9364], ["Ta", 0.5247, 0.3499, 0.9344], ["O", 0.0473, 0.0645, 0.9612], ["O", 0.4484, 0.5423, 0.8436], ["O", 0.8345, 0.7001, 0.641], ["O", 0.0048, 0.0114, 0.6404], ["Mg", 0.6929, 0.8675, 0.8809], ["O", 0.3808, 0.6342, 0.7919], ["Mg", 0.0038, 0.5606, 0.7186], ["O", 0.3549, 0.0353, 0.6902], ["Ta", 0.026, 0.6827, 0.9391], ["O", 0.38, 0.7124, 0.9598], ["O", 0.3457, 0.2303, 0.9612], ["Ta", 0.9865, 0.8492, 0.6576], ["Ta", 0.492, 0.8442, 0.9315], ["O", 0.0024, 0.4493, 0.7516], ["O", 0.5526, 0.5189, 0.9613], ["O", 0.9595, 0.8725, 0.695], ["Ta", 0.5415, 0.2392, 0.857], ["O", 0.6792, 0.8217, 0.788], ["O", 0.3729, 0.0557, 0.8604], ["Ta", 0.0233, 0.6022, 0.8277], ["O", 0.6397, 0.3124, 0.9605], ["O", 0.6556, 0.169, 0.6841], ["Mg", 0.3013, 0.3217, 0.7806], ["O", 0.4934, 0.1939, 0.7389], ["O", 0.1876, 0.3178, 0.6399], ["Mg", 0.9892, 0.9706, 0.7326], ["O", 0.0654, 0.7863, 0.9059], ["O", 0.6551, 0.9999, 0.9087], ["O", 0.8561, 0.2225, 0.9616], ["O", 0.1533, 0.3584, 0.9626], ["O", 0.2938, 0.6321, 0.7373], ["O", 0.2233, 0.7731, 0.8455], ["O", 0.6204, 0.8039, 0.8396], ["Ta", 0.6852, 0.6875, 0.9333], ["O", 0.6808, 0.8178, 0.9604], ["O", 0.1438, 0.7019, 0.783], ["O", 0.739, 0.1958, 0.7447]]}, "structure_after_r2scan": {"lattice_angstrom": [[9.567, 5.524, 0.0], [-9.567, 5.524, 0.0], [0.0, 0.0, 46.643]], "sites_fractional": [["Ga", 0.99, 0.4913, 0.6009], ["Ga", 0.1622, 0.8308, 0.601], ["Ga", 0.9979, 0.0032, 0.5999], ["Ga", 0.1688, 0.3344, 0.6015], ["Ga", 0.332, 0.6646, 0.6003], ["Ga", 0.3337, 0.1681, 0.5998], ["Ga", 0.4977, 0.4996, 0.6004], ["Ga", 0.6602, 0.8308, 0.6048], ["Ga", 0.4967, 0.9971, 0.5999], ["Ga", 0.6637, 0.3304, 0.602], ["Ga", 0.827, 0.6653, 0.6012], ["Ga", 0.8278, 0.1615, 0.6032], ["N", 0.1587, 0.6623, 0.5882], ["N", 0.3281, 0.997, 0.5877], ["N", 0.166, 0.1661, 0.5872], ["N", 0.331, 0.4978, 0.5865], ["N", 0.498, 0.8325, 0.5872], ["N", 0.5012, 0.3344, 0.5871], ["N", 0.6635, 0.668, 0.5881], ["N", 0.8281, 0.9964, 0.5887], ["N", 0.6653, 0.1651, 0.5875], ["N", 0.8281, 0.4993, 0.588], ["N", 0.9968, 0.8337, 0.588], ["N", 0.9973, 0.3281, 0.5886], ["Ga", 0.1657, 0.666, 0.5461], ["Ga", 0.3327, 0.9995, 0.5457], ["Ga", 0.1667, 0.167, 0.5456], ["Ga", 0.333, 0.4995, 0.5454], ["Ga", 0.5006, 0.8333, 0.5459], ["Ga", 0.5011, 0.3342, 0.5456], ["Ga", 0.6661, 0.6677, 0.5463], ["Ga", 0.8314, 0.9992, 0.5465], ["Ga", 0.6671, 0.1668, 0.546], ["Ga", 0.8323, 0.4999, 0.546], ["Ga", 0.9996, 0.8334, 0.5459], ["Ga", 0.9996, 0.332, 0.5463], ["N", 0.0, 0.5, 0.5321], ["N", 0.1667, 0.8333, 0.5321], ["N", 0.0, 0.0, 0.5321], ["N", 0.1667, 0.3333, 0.5321], ["N", 0.3333, 0.6667, 0.5321], ["N", 0.3333, 0.1667, 0.5321], ["N", 0.5, 0.5, 0.5321], ["N", 0.6667, 0.8333, 0.5321], ["N", 0.5, 0.0, 0.5321], ["N", 0.6667, 0.3333, 0.5321], ["N", 0.8333, 0.6667, 0.5321], ["N", 0.8333, 0.1667, 0.5321], ["Ga", 0.0, 0.5, 0.4902], ["Ga", 0.1667, 0.8333, 0.4902], ["Ga", 0.0, 0.0, 0.4902], ["Ga", 0.1667, 0.3333, 0.4902], ["Ga", 0.3333, 0.6667, 0.4902], ["Ga", 0.3333, 0.1667, 0.4902], ["Ga", 0.5, 0.5, 0.4902], ["Ga", 0.6667, 0.8333, 0.4902], ["Ga", 0.5, 0.0, 0.4902], ["Ga", 0.6667, 0.3333, 0.4902], ["Ga", 0.8333, 0.6667, 0.4902], ["Ga", 0.8333, 0.1667, 0.4902], ["N", 0.1667, 0.6667, 0.4764], ["N", 0.3333, 1.0, 0.4764], ["N", 0.1667, 0.1667, 0.4764], ["N", 0.3333, 0.5, 0.4764], ["N", 0.5, 0.8333, 0.4764], ["N", 0.5, 0.3333, 0.4764], ["N", 0.6667, 0.6667, 0.4764], ["N", 0.8333, 1.0, 0.4764], ["N", 0.6667, 0.1667, 0.4764], ["N", 0.8333, 0.5, 0.4764], ["N", 0.0, 0.8333, 0.4764], ["N", 1.0, 0.3333, 0.4764], ["Ga", 0.1667, 0.6667, 0.4345], ["Ga", 0.3333, 1.0, 0.4345], ["Ga", 0.1667, 0.1667, 0.4345], ["Ga", 0.3333, 0.5, 0.4345], ["Ga", 0.5, 0.8333, 0.4345], ["Ga", 0.5, 0.3333, 0.4345], ["Ga", 0.6667, 0.6667, 0.4345], ["Ga", 0.8333, 1.0, 0.4345], ["Ga", 0.6667, 0.1667, 0.4345], ["Ga", 0.8333, 0.5, 0.4345], ["Ga", 0.0, 0.8333, 0.4345], ["Ga", 1.0, 0.3333, 0.4345], ["N", 0.0, 0.5, 0.4208], ["N", 0.1667, 0.8333, 0.4208], ["N", 0.0, 0.0, 0.4208], ["N", 0.1667, 0.3333, 0.4208], ["N", 0.3333, 0.6667, 0.4208], ["N", 0.3333, 0.1667, 0.4208], ["N", 0.5, 0.5, 0.4208], ["N", 0.6667, 0.8333, 0.4208], ["N", 0.5, 0.0, 0.4208], ["N", 0.6667, 0.3333, 0.4208], ["N", 0.8333, 0.6667, 0.4208], ["N", 0.8333, 0.1667, 0.4208], ["Ga", 0.0, 0.5, 0.3788], ["Ga", 0.1667, 0.8333, 0.3788], ["Ga", 0.0, 0.0, 0.3788], ["Ga", 0.1667, 0.3333, 0.3788], ["Ga", 0.3333, 0.6667, 0.3788], ["Ga", 0.3333, 0.1667, 0.3788], ["Ga", 0.5, 0.5, 0.3788], ["Ga", 0.6667, 0.8333, 0.3788], ["Ga", 0.5, 0.0, 0.3788], ["Ga", 0.6667, 0.3333, 0.3788], ["Ga", 0.8333, 0.6667, 0.3788], ["Ga", 0.8333, 0.1667, 0.3788], ["N", 0.1667, 0.6667, 0.3651], ["N", 0.3333, 1.0, 0.3651], ["N", 0.1667, 0.1667, 0.3651], ["N", 0.3333, 0.5, 0.3651], ["N", 0.5, 0.8333, 0.3651], ["N", 0.5, 0.3333, 0.3651], ["N", 0.6667, 0.6667, 0.3651], ["N", 0.8333, 1.0, 0.3651], ["N", 0.6667, 0.1667, 0.3651], ["N", 0.8333, 0.5, 0.3651], ["N", 0.0, 0.8333, 0.3651], ["N", 1.0, 0.3333, 0.3651], ["H", 0.3333, 1.0, 0.3432], ["H", 0.1667, 0.1667, 0.3432], ["H", 0.3333, 0.5, 0.3432], ["H", 0.5, 0.8333, 0.3432], ["H", 0.6667, 0.6667, 0.3432], ["H", 0.6667, 0.1667, 0.3432], ["H", 0.8333, 0.5, 0.3432], ["H", 0.0, 0.8333, 0.3432], ["H", 1.0, 0.3333, 0.3432], ["Ga", 0.9989, 0.5001, 0.0035], ["Ga", 0.1702, 0.8335, 0.0009], ["Ga", 0.0055, 0.0072, 1.0], ["Ga", 0.1688, 0.3389, 0.0017], ["Ga", 0.3402, 0.6707, 0.9988], ["Ga", 0.3368, 0.1739, 0.0006], ["Ga", 0.5063, 0.5026, 0.9999], ["Ga", 0.6703, 0.8336, 0.9995], ["Ga", 0.5068, 0.9998, 0.9985], ["Ga", 0.667, 0.3326, 0.9999], ["Ga", 0.8366, 0.6685, 0.9991], ["Ga", 0.8384, 0.1729, 0.0004], ["N", 0.1718, 0.6676, 0.0141], ["N", 0.3385, 0.0036, 0.0117], ["N", 0.1709, 0.1722, 0.0148], ["N", 0.3398, 0.5045, 0.0131], ["N", 0.5055, 0.8357, 0.0139], ["N", 0.5035, 0.3358, 0.0145], ["N", 0.6729, 0.6695, 0.0139], ["N", 0.8361, 0.0031, 0.0128], ["N", 0.6686, 0.1673, 0.0137], ["N", 0.8306, 0.5017, 0.0142], ["N", 0.0032, 0.8369, 0.0129], ["N", 0.0024, 0.3359, 0.0158], ["Ga", 0.1683, 0.6669, 0.0558], ["Ga", 0.3349, 0.001, 0.0549], ["Ga", 0.1672, 0.1674, 0.056], ["Ga", 0.3347, 0.5012, 0.0552], ["Ga", 0.5009, 0.8338, 0.0553], ["Ga", 0.5007, 0.334, 0.0558], ["Ga", 0.6677, 0.6671, 0.0554], ["Ga", 0.8333, 0.0003, 0.0551], ["Ga", 0.6666, 0.1666, 0.0553], ["Ga", 0.8317, 0.5002, 0.0559], ["Ga", 0.9998, 0.8336, 0.0552], ["Ga", 0.0001, 0.333, 0.0566], ["N", 0.0, 0.5, 0.0694], ["N", 0.1667, 0.8333, 0.0694], ["N", 0.0, 0.0, 0.0694], ["N", 0.1667, 0.3333, 0.0694], ["N", 0.3333, 0.6667, 0.0694], ["N", 0.3333, 0.1667, 0.0694], ["N", 0.5, 0.5, 0.0694], ["N", 0.6667, 0.8333, 0.0694], ["N", 0.5, 0.0, 0.0694], ["N", 0.6667, 0.3333, 0.0694], ["N", 0.8333, 0.6667, 0.0694], ["N", 0.8333, 0.1667, 0.0694], ["Ga", 0.0, 0.5, 0.1114], ["Ga", 0.1667, 0.8333, 0.1114], ["Ga", 0.0, 0.0, 0.1114], ["Ga", 0.1667, 0.3333, 0.1114], ["Ga", 0.3333, 0.6667, 0.1114], ["Ga", 0.3333, 0.1667, 0.1114], ["Ga", 0.5, 0.5, 0.1114], ["Ga", 0.6667, 0.8333, 0.1114], ["Ga", 0.5, 0.0, 0.1114], ["Ga", 0.6667, 0.3333, 0.1114], ["Ga", 0.8333, 0.6667, 0.1114], ["Ga", 0.8333, 0.1667, 0.1114], ["N", 0.1667, 0.6667, 0.1251], ["N", 0.3333, 1.0, 0.1251], ["N", 0.1667, 0.1667, 0.1251], ["N", 0.3333, 0.5, 0.1251], ["N", 0.5, 0.8333, 0.1251], ["N", 0.5, 0.3333, 0.1251], ["N", 0.6667, 0.6667, 0.1251], ["N", 0.8333, 1.0, 0.1251], ["N", 0.6667, 0.1667, 0.1251], ["N", 0.8333, 0.5, 0.1251], ["N", 0.0, 0.8333, 0.1251], ["N", 1.0, 0.3333, 0.1251], ["Ga", 0.1667, 0.6667, 0.167], ["Ga", 0.3333, 1.0, 0.167], ["Ga", 0.1667, 0.1667, 0.167], ["Ga", 0.3333, 0.5, 0.167], ["Ga", 0.5, 0.8333, 0.167], ["Ga", 0.5, 0.3333, 0.167], ["Ga", 0.6667, 0.6667, 0.167], ["Ga", 0.8333, 1.0, 0.167], ["Ga", 0.6667, 0.1667, 0.167], ["Ga", 0.8333, 0.5, 0.167], ["Ga", 0.0, 0.8333, 0.167], ["Ga", 1.0, 0.3333, 0.167], ["N", 0.0, 0.5, 0.1808], ["N", 0.1667, 0.8333, 0.1808], ["N", 0.0, 0.0, 0.1808], ["N", 0.1667, 0.3333, 0.1808], ["N", 0.3333, 0.6667, 0.1808], ["N", 0.3333, 0.1667, 0.1808], ["N", 0.5, 0.5, 0.1808], ["N", 0.6667, 0.8333, 0.1808], ["N", 0.5, 0.0, 0.1808], ["N", 0.6667, 0.3333, 0.1808], ["N", 0.8333, 0.6667, 0.1808], ["N", 0.8333, 0.1667, 0.1808], ["Ga", 0.0, 0.5, 0.2227], ["Ga", 0.1667, 0.8333, 0.2227], ["Ga", 0.0, 0.0, 0.2227], ["Ga", 0.1667, 0.3333, 0.2227], ["Ga", 0.3333, 0.6667, 0.2227], ["Ga", 0.3333, 0.1667, 0.2227], ["Ga", 0.5, 0.5, 0.2227], ["Ga", 0.6667, 0.8333, 0.2227], ["Ga", 0.5, 0.0, 0.2227], ["Ga", 0.6667, 0.3333, 0.2227], ["Ga", 0.8333, 0.6667, 0.2227], ["Ga", 0.8333, 0.1667, 0.2227], ["N", 0.1667, 0.6667, 0.2365], ["N", 0.3333, 1.0, 0.2365], ["N", 0.1667, 0.1667, 0.2365], ["N", 0.3333, 0.5, 0.2365], ["N", 0.5, 0.8333, 0.2365], ["N", 0.5, 0.3333, 0.2365], ["N", 0.6667, 0.6667, 0.2365], ["N", 0.8333, 1.0, 0.2365], ["N", 0.6667, 0.1667, 0.2365], ["N", 0.8333, 0.5, 0.2365], ["N", 0.0, 0.8333, 0.2365], ["N", 1.0, 0.3333, 0.2365], ["H", 0.3333, 1.0, 0.2583], ["H", 0.1667, 0.1667, 0.2583], ["H", 0.3333, 0.5, 0.2583], ["H", 0.5, 0.8333, 0.2583], ["H", 0.6667, 0.6667, 0.2583], ["H", 0.6667, 0.1667, 0.2583], ["H", 0.8333, 0.5, 0.2583], ["H", 0.0, 0.8333, 0.2583], ["H", 1.0, 0.3333, 0.2583], ["O", 0.1307, 0.809, 0.6422], ["O", 0.8251, 0.1545, 0.6431], ["O", 0.8483, 0.2729, 0.9111], ["O", 0.804, 0.7802, 0.9056], ["O", 0.9498, 0.0999, 0.7356], ["Ta", 0.7002, 0.956, 0.8119], ["O", 0.0663, 0.2488, 0.9153], ["Ta", 0.5341, 0.6263, 0.8117], ["O", 0.0955, 0.4693, 0.8145], ["O", 0.4936, 0.1747, 0.913], ["O", 0.5687, 0.9822, 0.7943], ["O", 0.8919, 0.0221, 0.88], ["Mg", 0.1862, 0.6451, 0.8856], ["Ta", 0.3446, 0.4181, 0.8778], ["O", 0.9589, 0.2363, 0.8495], ["O", 0.97, 0.473, 0.6409], ["O", 0.2016, 0.2541, 0.8647], ["Mg", 0.2649, 0.4217, 0.7251], ["O", 0.6526, 0.4968, 0.9161], ["O", 0.3166, 0.654, 0.6383], ["O", 0.4976, 0.3531, 0.8707], ["O", 0.8878, 0.9596, 0.8221], ["Ta", 0.8401, 0.3233, 0.6676], ["O", 0.669, 0.3097, 0.6412], ["O", 0.1631, 0.623, 0.6917], ["O", 0.4811, 0.4362, 0.7934], ["O", 0.4659, 0.8188, 0.692], ["O", 0.8322, 0.4628, 0.8145], ["O", 0.9789, 0.8294, 0.7669], ["O", 0.3489, 0.8275, 0.9094], ["Ta", 0.1811, 0.5275, 0.7789], ["Ta", 0.0432, 0.1183, 0.8406], ["Mg", 0.3132, 0.9889, 0.9055], ["O", 0.3545, 0.8893, 0.7467], ["Mg", 0.6217, 0.9739, 0.6643], ["O", 0.9716, 0.2979, 0.687], ["O", 0.8254, 0.4304, 0.6979], ["Mg", 0.5391, 0.047, 0.7586], ["O", 0.2046, 0.2019, 0.6897], ["O", 0.1572, 0.1732, 0.8096], ["Ta", 0.0018, 0.3555, 0.938], ["O", 0.9914, 0.5302, 0.8661], ["Mg", 0.4664, 0.6681, 0.6622], ["O", 0.5417, 0.7011, 0.9121], ["Ta", 0.8178, 0.1507, 0.877], ["O", 0.6862, 0.0236, 0.8499], ["Mg", 0.6858, 0.3112, 0.7277], ["O", 0.4801, 0.4982, 0.6396], ["O", 0.6338, 0.8282, 0.6433], ["Ta", 0.9154, 0.2197, 0.7569], ["Ta", 0.1964, 0.9029, 0.8361], ["O", 0.4783, 0.3039, 0.6869], ["Ta", 0.4909, 0.152, 0.6636], ["O", 0.0943, 0.9778, 0.8559], ["Ta", 0.3382, 0.1661, 0.7195], ["O", 0.8546, 0.6723, 0.9574], ["O", 0.0066, 0.7549, 0.8244], ["Ta", 0.3489, 0.3512, 0.6646], ["O", 0.698, 0.2424, 0.8692], ["O", 0.3674, 0.1942, 0.6388], ["O", 0.1757, 0.0539, 0.9129], ["O", 0.4896, 0.0101, 0.6394], ["Mg", 0.9944, 0.9126, 0.894], ["O", 0.1911, 0.0177, 0.7401], ["O", 0.2693, 0.5258, 0.8853], ["O", 0.0802, 0.5449, 0.9208], ["Ta", 0.1565, 0.844, 0.7638], ["Mg", 0.1511, 0.6395, 0.6525], ["O", 0.3657, 0.4943, 0.6886], ["Mg", 0.0297, 0.1797, 0.6662], ["O", 0.9707, 0.4918, 0.9648], ["O", 0.1142, 0.7395, 0.7292], ["O", 0.3553, 0.3486, 0.9175], ["O", 0.1554, 0.3496, 0.7653], ["O", 0.7012, 0.4261, 0.7609], ["Ta", 0.3084, 0.7543, 0.716], ["O", 0.7089, 0.6104, 0.8127], ["O", 0.8536, 0.1341, 0.792], ["Ta", 0.1714, 0.1856, 0.9369], ["O", 0.5332, 0.9885, 0.9591], ["Mg", 0.8674, 0.7935, 0.8025], ["O", 0.3453, 0.314, 0.7402], ["O", 0.1575, 0.8023, 0.9615], ["O", 0.5513, 0.2502, 0.8187], ["O", 0.2572, 0.9594, 0.7987], ["Ta", 0.6555, 0.4264, 0.7978], ["Mg", 0.6728, 0.1549, 0.9363], ["Ta", 0.5169, 0.3338, 0.9344], ["O", 0.0403, 0.0513, 0.9619], ["O", 0.4413, 0.5217, 0.8447], ["O", 0.8334, 0.6935, 0.641], ["O", 0.0038, 0.0051, 0.6412], ["Mg", 0.6843, 0.8475, 0.8804], ["O", 0.3665, 0.6044, 0.7929], ["Mg", 0.0001, 0.5402, 0.7189], ["O", 0.3488, 0.0323, 0.6888], ["Ta", 0.0191, 0.6687, 0.9393], ["O", 0.3761, 0.702, 0.9603], ["O", 0.3401, 0.2176, 0.9616], ["Ta", 0.9861, 0.8411, 0.6577], ["Ta", 0.4893, 0.8318, 0.9319], ["O", 0.9967, 0.4293, 0.752], ["O", 0.5464, 0.507, 0.9614], ["O", 0.9592, 0.8553, 0.6954], ["Ta", 0.5267, 0.2141, 0.8589], ["O", 0.668, 0.7956, 0.788], ["O", 0.3589, 0.0309, 0.8617], ["Ta", 0.012, 0.576, 0.8296], ["O", 0.6327, 0.3, 0.9608], ["O", 0.6517, 0.1608, 0.684], ["Mg", 0.2908, 0.297, 0.7816], ["O", 0.4904, 0.174, 0.738], ["O", 0.1851, 0.3125, 0.6405], ["Mg", 0.9863, 0.9471, 0.7332], ["O", 0.0604, 0.7708, 0.9059], ["O", 0.6521, 0.9865, 0.909], ["O", 0.8512, 0.2118, 0.9618], ["O", 0.1486, 0.3475, 0.9625], ["O", 0.2922, 0.608, 0.7389], ["O", 0.2138, 0.7496, 0.8467], ["O", 0.6097, 0.7808, 0.8394], ["Ta", 0.6785, 0.6726, 0.9338], ["O", 0.675, 0.8067, 0.9604], ["O", 0.1342, 0.6782, 0.7835], ["O", 0.7382, 0.1767, 0.744]]}, "definitions": "The barrier for holes is the channel's valence edge less the insulator's, and that for electrons is the insulator's conduction edge less the channel's. By our own rule, the glass's valence edge passes over one filled level for every 20 anions, which in oxides usually puts it 0.2 to 0.7 eV under the highest, and with nitrogen can put it further. Its conduction edge passes over up to as many empty levels that are spread over fewer than ten atoms.", "run_times": ["r²SCAN and HSE06 on the channel's crystal (4 atoms): 11 s on 16 vCPUs (Intel Xeon).", "melt, quench and vibrations of the glass with PET-MAD, 6 runs (107 atoms): 2,184 to 2,443 s each on 4 vCPUs (AMD EPYC).", "r²SCAN relaxation of the glass in the DFT code, 6 runs (107 atoms): 145 to 549 s each on 16 vCPUs (AMD EPYC, Intel Xeon).", "levels of the glass in the DFT code, once with HSE06 and twice with dielectric-dependent PBE0, 6 runs (107 atoms): 219 to 254 s each on 16 vCPUs (AMD EPYC).", "melt and quench of the insulator on the channel with PET-MAD, 10 runs (293 atoms): 754 to 2,366 s each on 16 vCPUs (AMD EPYC, Intel Xeon).", "r²SCAN relaxation of the stack in the DFT code, 10 runs (383 atoms): 491 to 1,265 s each on 16 vCPUs (AMD EPYC, Intel Xeon)."]}